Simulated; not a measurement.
{"material": "HfO2 with Mg on 3.12% of the cation sites and compensating vacancies on 1.56% of the O sites, as a (001) film at +2% biaxial strain", "series": ["Fluorite oxides with 1 Mg on cation sites and 1 anion vacancy, in a cell of 32 formula units, as a (001) film at +2% strain: the host changes", "HfO2 with 1 X on cation sites and 1 anion vacancy, in a cell of 32 formula units, as a (001) film at +2% strain: the element X changes", "HfO2 with 1 Mg on cation sites and 1 anion vacancy, in a cell of 32 formula units, as a (001) film: the strain changes", "HfO2 with n Mg on cation sites and n anion vacancies, in a cell of 32 formula units, as a (001) film at +2% strain: the number n changes"], "method": "Plane-wave PAW DFT in our DFT code, with static nuclei, in a neutral periodic cell of 32 formula units, Hf31MgO63. Structures were searched with the learned potential PET-MAD, which also proposed the steps, and relaxed on r²SCAN+rVV10's forces at the k-point (¼, ¼, ¼). Values in r²SCAN, PBEsol and LDA are each relaxed again in that functional, on its own lattice, and HSE06's are single points on the r²SCAN+rVV10 structures. Energies, gaps and charges are taken on four k-points that include Γ, after a search for lower electronic states, which also tries spin in the main method, and in the others if the gap is narrow. A gap is between the last filled and the first empty level there, a defect's included. The smooth cutoff is centred at 570 eV, or 510 eV in HSE06. The film is a bulk cell with no surfaces, whose plane is held at this strain from the same composition's stress-free polar phase (positive is tensile). It can stretch and shear out of that plane. The polar phase's long axis is a, its polar and spacer layers alternate along b, and its polar axis is c. Space groups are those of the pure oxides. Each phase was tested for a plateau by relaxing its atoms further, towards 0.001 eV/Å, and then its cell if they moved, and any fall of over 0.5 meV per formula unit was kept. The cations are in one fixed quasi-random arrangement. VASP 6.6.1 repeated the r²SCAN+rVV10 points at (¼, ¼, ¼) and 600 eV. Coordinations are Hoppe's effective ones, with their weighted bond lengths. PET-MAD tried each compensating vacancy or guest anion on each site in turn, separately in each stress-free phase. The search for the tetragonal phase leans against forms in which Hf and Zr lose their eighth bond, and of two searches for a sevenfold phase, one that keeps it whole is preferred to one that half collapses. Each rival phase is clamped to the same plane, in the lowest of the orientations that fit it best. The polar phase has the film's named orientation, and is listed again in its own lowest one, which is the fair match for its rivals. Lattices are in the first one's axes. The orientations that are tried follow the pure phase's shape and symmetry, so with dopants or vacancies an untried one can lie lower. The other methods keep the main one's orientations, which needn't be their lowest, as the functionals differ in how far they favour a denser one. A phase that wasn't found may last in an orientation that fits less well. Two cells' levels are lined up by the mean electrostatic potential at their O atoms. There is no vibrational, surface or interface energy.", "known_errors": ["The checks against measurements give mean differences, for r²SCAN+rVV10 unless another method is named. Our marks were set beforehand. A value's is in brackets, and changes between compositions or stresses have to be within 50% of their size, with 80% going the right way.", "The polar phase's lattice constants, against measured ones of HfO2 with Ce, Y or Zr and of ZrO2: 0.6% off on 16 values (mark 1%). This met our marks.", "The HSE06 gap, against a film of Hf0.5Zr0.5O2: 6% too high on 1 value (mark 10%). This met our marks.", "The tetragonal phase's energy over the monoclinic's at 0 K, against the heats of that change in hot HfO2 and ZrO2: 28% too high on 2 values (mark 30%); the change is 98% off. This missed our marks.", "Whether the dopants with which one lab found a high remanent polarisation (Y, La, Sr, Ba, Nd, Sm and Er) favour polar over monoclinic HfO2, at 6.25%, more than those with a low one (Al, Ga, In, Mg, Co and Ni): 42 of 42 pairs go the right way. This met our marks. The order within either group wasn't tested.", "Which way HfO2's phases move with more Y, Sr, Ba, Mg or Ce, against experiment: 5 of 6 go the right way. This met our marks. The wrong one is Mg's.", "Other dopants weren't checked, nor the effects of vacancies or strain.", "VASP's r²SCAN+rVV10 differs by 6% on 23 energies (of 36 meV per formula unit on average).", "In undoped crystals, on 33 energies (of 47 meV per formula unit on average), the differences from the RPA are 6% for r²SCAN+rVV10, 33% for r²SCAN, 13% for PBEsol, 35% for LDA and 50% for HSE06.", "A doped cell's stress-free phases are searched twice, the second time harder. So a lower form may remain.", "Another quasi-random arrangement of the dopants changed 84 energies between phases by 24% on average, and 28 meV per formula unit at most."], "energy_over_the_polar_phase_meV_per_formula_unit": {"monoclinic (P2₁/c)": {"r²SCAN+rVV10": -77.5, "r²SCAN": -93.8, "PBEsol": -91.4, "LDA": -82.1, "HSE06": -93.2, "r²SCAN+rVV10 in VASP": -82.3, "methods_agree_on_the_sign": "yes"}, "antipolar orthorhombic (Pbca)": {"r²SCAN+rVV10": -27.1, "r²SCAN": -20.5, "PBEsol": -23.8, "LDA": -27.8, "HSE06": -14.5, "r²SCAN+rVV10 in VASP": -29.3, "methods_agree_on_the_sign": "yes"}, "best-oriented polar": {"r²SCAN+rVV10": -15.5, "r²SCAN": -15.3, "PBEsol": -14.2, "LDA": -14.3, "HSE06": -11.5, "r²SCAN+rVV10 in VASP": -16.5, "methods_agree_on_the_sign": "yes"}}, "lowest_of_these": {"r²SCAN+rVV10": "monoclinic", "r²SCAN": "monoclinic", "PBEsol": "monoclinic", "LDA": "monoclinic", "HSE06": "monoclinic", "r²SCAN+rVV10 in VASP": "monoclinic"}, "changes": {"from": "HfO2 with Mg on 3.12% of the cation sites and compensating vacancies on 1.56% of the O sites, as a (001) film at 0% biaxial strain", "the monoclinic (P2₁/c) phase's energy over that of the polar phase in the film's named orientation, in meV per formula unit": {"r²SCAN+rVV10": -38.6, "r²SCAN": -40.9, "PBEsol": -38.1, "LDA": -38.5, "HSE06": -35.6, "methods_agree_on_the_sign": "yes"}, "the antipolar orthorhombic (Pbca) phase's energy over that of the polar phase in the film's named orientation, in meV per formula unit": {"r²SCAN+rVV10": -12.2, "r²SCAN": -9.2, "PBEsol": -11.5, "LDA": -13.8, "HSE06": -3.3, "methods_agree_on_the_sign": "yes"}, "the best-oriented polar phase's energy over that of the polar phase in the film's named orientation, in meV per formula unit": {"r²SCAN+rVV10": -15.5, "r²SCAN": -15.3, "PBEsol": -14.2, "LDA": -14.3, "HSE06": -11.5, "methods_agree_on_the_sign": "yes"}, "the polar phase's gap, in eV": {"r²SCAN+rVV10": -0.03, "r²SCAN": -0.01, "PBEsol": -0.01, "LDA": -0.03, "HSE06": -0.02, "methods_agree_on_the_sign": "too close to tell"}, "the polar phase's last filled and first empty levels, in eV": {"HSE06": [-0.03, -0.06]}}, "phases": {"polar orthorhombic (Pca2₁)": {"search": "PET-MAD relaxed 17 starts, of which 17 kept this phase, and r²SCAN+rVV10 refined 1.", "r²SCAN+rVV10": {"a_b_c_A": [5.327, 5.116, 4.999], "volume_per_cation_site_A3": 34.06, "by_element": {"Mg": {"coordination": 5.1, "bond_A": 2.094, "bader_charge_e": 1.77}, "Hf": {"coordination": 6.6, "bond_A": 2.139, "bader_charge_e": 2.73}, "O": {"coordination": 3.4, "bond_A": 2.138, "bader_charge_e": -1.37}}, "mean_anion_shifts_from_fluorite_A": {"tetragonal_along_a": 0.366, "polar_along_c": 0.251, "antipolar_along_c": 0.263}, "mean_stress_in_the_plane_GPa": 8.4, "rms_shift_from_the_pure_phase_A": 0.09}, "r²SCAN": {"a_b_c_A": [5.344, 5.128, 5.017], "angles_deg": [90.0, 89.8, 90.0]}, "PBEsol": {"a_b_c_A": [5.325, 5.116, 4.996]}, "LDA": {"a_b_c_A": [5.277, 5.075, 4.946]}, "gap_eV": {"r²SCAN+rVV10": 4.16, "r²SCAN": 4.27, "PBEsol": 3.76, "LDA": 3.7, "HSE06": 5.35}, "lowest_sites_found": [{"what": "anion vacancy", "bonded_sites": ["Hf", "Hf", "Mg"], "nearest_dopant_A": 2.0}]}, "monoclinic (P2₁/c)": {"search": "PET-MAD relaxed 18 starts, of which 18 kept this phase, and r²SCAN+rVV10 refined 2.", "r²SCAN+rVV10": {"a_b_c_A": [5.327, 5.116, 5.116], "angles_deg": [89.8, 99.7, 90.0], "volume_per_cation_site_A3": 34.35, "by_element": {"Mg": {"coordination": 5.8, "bond_A": 2.115, "bader_charge_e": 1.77}, "Hf": {"coordination": 6.6, "bond_A": 2.121, "bader_charge_e": 2.72}, "O": {"coordination": 3.4, "bond_A": 2.123, "bader_charge_e": -1.37}}, "mean_stress_in_the_plane_GPa": -0.1}, "r²SCAN": {"a_b_c_A": [5.344, 5.128, 5.129], "angles_deg": [89.8, 99.8, 90.0]}, "PBEsol": {"a_b_c_A": [5.325, 5.116, 5.117], "angles_deg": [89.8, 100.0, 90.0]}, "LDA": {"a_b_c_A": [5.277, 5.075, 5.073], "angles_deg": [89.8, 100.0, 90.0]}, "gap_eV": {"r²SCAN+rVV10": 4.44, "r²SCAN": 4.53, "PBEsol": 3.98, "LDA": 3.92, "HSE06": 5.6}, "last_filled_and_first_empty_levels'_shifts_from_the_polar_phase_eV": {"HSE06": [0.09, 0.35]}, "lowest_sites_found": [{"what": "anion vacancy", "bonded_sites": ["Hf", "Hf", "Mg"], "nearest_dopant_A": 2.1}]}, "antipolar orthorhombic (Pbca)": {"search": "PET-MAD relaxed 18 starts, of which 18 kept this phase, and r²SCAN+rVV10 refined 1.", "r²SCAN+rVV10": {"a_b_c_A": [5.327, 5.116, 4.921], "angles_deg": [90.0, 89.6, 90.0], "volume_per_cation_site_A3": 33.52, "by_element": {"Mg": {"coordination": 5.8, "bond_A": 2.149, "bader_charge_e": 1.77}, "Hf": {"coordination": 6.7, "bond_A": 2.142, "bader_charge_e": 2.73}, "O": {"coordination": 3.4, "bond_A": 2.141, "bader_charge_e": -1.37}}, "mean_stress_in_the_plane_GPa": 7.0}, "r²SCAN": {"a_b_c_A": [5.344, 5.128, 4.936], "angles_deg": [90.1, 89.6, 90.0]}, "PBEsol": {"a_b_c_A": [5.325, 5.116, 4.919], "angles_deg": [90.0, 89.6, 90.0]}, "LDA": {"a_b_c_A": [5.277, 5.075, 4.874], "angles_deg": [90.0, 89.6, 90.0]}, "gap_eV": {"r²SCAN+rVV10": 4.37, "r²SCAN": 4.51, "PBEsol": 3.94, "LDA": 3.85, "HSE06": 5.55}, "last_filled_and_first_empty_levels'_shifts_from_the_polar_phase_eV": {"HSE06": [-0.06, 0.14]}, "lowest_sites_found": [{"what": "anion vacancy", "bonded_sites": ["Hf", "Hf", "Mg"], "nearest_dopant_A": 2.0}]}, "tetragonal (P4₂/nmc)": {"search": "PET-MAD relaxed 1 start, of which 0 kept this phase, and r²SCAN+rVV10 refined 1.", "not_found": "In r²SCAN+rVV10 it relaxed to a structure nearer to the monoclinic phase. It ended 0.08 Å rms from the pure monoclinic phase, with 0 atoms over 0.7 Å from its sites, and 7% of the way to the polar phase. That end lies at -76.0 meV per formula unit from the polar phase."}, "non-polar orthorhombic (Pbcn)": {"search": "PET-MAD relaxed 2 starts, of which 0 kept this phase, and r²SCAN+rVV10 refined 1.", "not_found": "In r²SCAN+rVV10 it relaxed to a structure nearer to the polar phase. It ended 0.09 Å rms from the pure polar phase, with 0 atoms over 0.7 Å from its sites, and 7% of the way to the Pbcn phase. That end lies at -15.5 meV per formula unit from the polar phase."}, "best-oriented polar": {"search": "PET-MAD relaxed 18 starts, of which 18 kept this phase, and r²SCAN+rVV10 refined 2.", "r²SCAN+rVV10": {"a_b_c_A": [5.327, 5.116, 4.961], "angles_deg": [89.9, 89.7, 90.0], "volume_per_cation_site_A3": 33.8, "by_element": {"Mg": {"coordination": 5.2, "bond_A": 2.1, "bader_charge_e": 1.77}, "Hf": {"coordination": 6.6, "bond_A": 2.135, "bader_charge_e": 2.73}, "O": {"coordination": 3.4, "bond_A": 2.134, "bader_charge_e": -1.37}}, "mean_stress_in_the_plane_GPa": 5.9}, "r²SCAN": {"a_b_c_A": [5.344, 5.128, 4.978], "angles_deg": [89.9, 89.7, 90.0]}, "PBEsol": {"a_b_c_A": [5.325, 5.116, 4.96], "angles_deg": [89.9, 89.7, 90.0]}, "LDA": {"a_b_c_A": [5.277, 5.075, 4.915], "angles_deg": [89.9, 89.7, 90.0]}, "gap_eV": {"r²SCAN+rVV10": 4.22, "r²SCAN": 4.32, "PBEsol": 3.81, "LDA": 3.76, "HSE06": 5.41}, "last_filled_and_first_empty_levels'_shifts_from_the_polar_phase_eV": {"HSE06": [-0.01, 0.05]}}}, "r²SCAN+rVV10_structure_of_the_polar_phase": {"cell_A": [[10.654, 0.0, 0.0], [0.0, 10.231, 0.0], [0.015, 0.01, 9.999]], "fractional_positions": {"Mg": "0.0350 0.0281 0.0192", "Hf": "0.0158 0.0072 0.4987; 0.9856 0.2396 0.2467; 0.9850 0.2400 0.7520; 0.0166 0.5095 0.0032; 0.0176 0.5024 0.4948; 0.9852 0.7446 0.2493; 0.9888 0.7320 0.7311; 0.2323 0.0075 0.2509; 0.2276 0.0072 0.7560; 0.2650 0.2420 0.9981; 0.2657 0.2399 0.5007; 0.2350 0.5089 0.2485; 0.2336 0.5058 0.7508; 0.2629 0.7477 0.9992; 0.2676 0.7440 0.5000; 0.5161 0.0098 0.9988; 0.5173 0.0091 0.4985; 0.4833 0.2421 0.2502; 0.4838 0.2405 0.7478; 0.5103 0.5041 0.0018; 0.5158 0.5073 0.5015; 0.4824 0.7426 0.2508; 0.4819 0.7438 0.7498; 0.7387 0.0106 0.2439; 0.7365 0.0098 0.7469; 0.7682 0.2413 0.9988; 0.7676 0.2420 0.4989; 0.7346 0.5038 0.2524; 0.7335 0.5071 0.7525; 0.7469 0.7370 0.0092; 0.7639 0.7428 0.4991", "O": "0.1427 0.1499 0.1317; 0.1130 0.1427 0.3774; 0.1363 0.1391 0.6254; 0.1188 0.1533 0.8758; 0.0671 0.4114 0.1785; 0.1840 0.4072 0.4266; 0.0682 0.4075 0.6757; 0.1840 0.4136 0.9308; 0.1362 0.6449 0.1229; 0.1133 0.6415 0.3731; 0.1366 0.6410 0.6216; 0.1051 0.6443 0.8719; 0.0701 0.9086 0.1873; 0.1843 0.9094 0.4318; 0.0647 0.9062 0.6779; 0.1694 0.9047 0.9265; 0.3893 0.1082 0.1230; 0.3637 0.1085 0.3738; 0.3880 0.1086 0.6228; 0.3635 0.1059 0.8738; 0.3201 0.3449 0.1768; 0.4333 0.3413 0.4297; 0.3174 0.3418 0.6786; 0.4322 0.3410 0.9253; 0.3854 0.6089 0.1249; 0.3630 0.6085 0.3748; 0.3872 0.6083 0.6248; 0.3572 0.6113 0.8745; 0.3196 0.8437 0.1769; 0.4328 0.8430 0.4276; 0.3159 0.8420 0.6796; 0.4317 0.8446 0.9271; 0.6377 0.1414 0.1218; 0.6150 0.1416 0.3715; 0.6371 0.1431 0.6221; 0.6116 0.1413 0.8726; 0.5676 0.4064 0.1783; 0.6822 0.4078 0.4288; 0.5686 0.4096 0.6805; 0.6841 0.4131 0.9308; 0.6310 0.6381 0.1301; 0.6118 0.6426 0.3775; 0.6386 0.6425 0.6281; 0.6049 0.6410 0.8788; 0.5733 0.9028 0.1713; 0.6844 0.9076 0.4232; 0.5688 0.9077 0.6755; 0.6921 0.9072 0.9245; 0.8875 0.1126 0.1206; 0.8649 0.1064 0.3720; 0.8876 0.1090 0.6209; 0.8584 0.1159 0.8671; 0.8189 0.3426 0.1778; 0.9319 0.3408 0.4250; 0.8165 0.3437 0.6758; 0.9296 0.3525 0.9227; 0.8825 0.6084 0.1210; 0.8612 0.6089 0.3726; 0.8873 0.6019 0.6206; 0.8595 0.6429 0.8714; 0.8235 0.8449 0.1658; 0.9328 0.8391 0.4291; 0.8226 0.8431 0.6782"}}, "run_times": ["one phase's search with PET-MAD, and its r²SCAN+rVV10 relaxations in our DFT code, 5 runs (95 atoms): 520 to 981 s each on 4 vCPUs (AMD EPYC).", "one phase's search with PET-MAD, and its r²SCAN+rVV10 relaxations in our DFT code, 5 runs (95 atoms): 533 to 1,106 s each on 8 vCPUs (AMD EPYC).", "tighter r²SCAN+rVV10 relaxations of the phases in our DFT code, 5 runs (95 atoms): 55 to 121 s each on 8 vCPUs (AMD EPYC, Intel Xeon).", "one phase's r²SCAN+rVV10 relaxations in our DFT code as a clamped film, with starts and steps from PET-MAD, 6 runs (95 atoms): 160 to 345 s each on 8 vCPUs (AMD EPYC, Intel Xeon).", "r²SCAN+rVV10 single points in our DFT code, with a search for lower electronic states and Bader charges (95 atoms): 2,247 s on 8 vCPUs (AMD EPYC).", "the phases, bands and saddle relaxed again in r²SCAN, in our DFT code, with steps from PET-MAD (95 atoms): 3,114 s on 8 vCPUs (AMD EPYC).", "tighter r²SCAN relaxations of the phases in our DFT code (95 atoms): 496 s on 8 vCPUs (Intel Xeon).", "r²SCAN single points in our DFT code, with a search for lower electronic states (95 atoms): 716 s on 8 vCPUs (AMD EPYC).", "the phases, bands and saddle relaxed again in PBEsol, in our DFT code, with steps from PET-MAD (95 atoms): 2,245 s on 8 vCPUs (AMD EPYC).", "tighter PBEsol relaxations of the phases in our DFT code (95 atoms): 291 s on 8 vCPUs (Intel Xeon).", "PBEsol single points in our DFT code, with a search for lower electronic states (95 atoms): 316 s on 8 vCPUs (Intel Xeon).", "the phases, bands and saddle relaxed again in LDA, in our DFT code, with steps from PET-MAD (95 atoms): 4,817 s on 8 vCPUs (Intel Xeon).", "tighter LDA relaxations of the phases in our DFT code (95 atoms): 307 s on 8 vCPUs (Intel Xeon).", "LDA single points in our DFT code, with a search for lower electronic states (95 atoms): 225 s on 8 vCPUs (AMD EPYC 9755).", "HSE06 single points in our DFT code, with a search for lower electronic states (95 atoms): 72 s on one H100."]}